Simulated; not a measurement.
{"formula": "Sc2S3", "space_group": "R-3", "property": "band gap under pressure", "method": {"name": "r²SCAN, from cells of slightly less and more volume with the shape and atoms relaxed, at 0 K", "program": "dft", "known_error": "In our tests of r²SCAN on nine mostly stiff crystals without moments, the gap's dE/d ln V was on average 1.0 eV from the measured one and its dE/dP 7 meV per GPa, though a soft crystal's error per GPa can be many times that."}, "notes": ["The remaining notes are on the crystal's structure and ground state.", "The gap in r²SCAN is typically 20 to 30% too narrow, by our tests."], "caution": "The crystal's structure or ground state is in some doubt; see the notes after the results.", "structure": {"cell": {"a": 6.425, "c": 18.255}, "sites": [["Sc", "3a", 0, 0, 0], ["Sc", "3b", 0, 0, 0.5], ["Sc", "6c", 0, 0, 0.1816], ["S", "18f", 0.0121, 0.3202, 0.0884]], "relaxed_in": "r²SCAN", "starting_structure": "a calculated one from the Alexandria database"}, "values": {"gap_slope_with_pressure_meV_per_GPa": -21.4, "gap_slope_with_log_volume_eV": 1.43, "least_direct_gap_slope_with_log_volume_eV": 1.48, "hydrostatic_bulk_modulus_GPa": 66.6}, "ground_state": {"method": "r²SCAN", "program": "dft", "energy_above_hull_meV_per_atom": 22, "band_gap_eV": 1.79, "magnetic_order": "none"}, "notes_on_the_results": {"notes": ["With 2% less and more volume (steps of 0.02 in ln V), and the shape and atoms relaxed, the pressure changes by +1.38 and −1.28 GPa, which is a bulk modulus of 66.6 GPa. Each 1% of volume changes a by 0.31% and c by 0.38%.", "The r²SCAN gap changes by −31 meV when squeezed and by +26 meV when stretched, so dE/d ln V is 1.43 eV and dE/dP is −21.4 meV per GPa.", "The least direct gap changes by −33 meV when squeezed and by +26 meV when stretched, so its dE/d ln V is 1.48 eV and its dE/dP is −22.2 meV per GPa.", "The remaining notes are on the crystal's structure and ground state.", "The crystal lies 22 meV per atom above another structure of this formula, one from the Materials Project in space group Fddd."]}, "run_times": {"this_property": ["r²SCAN relaxation in a fixed cell, 5 runs (10 atoms, 200 k-points): from 6 s (1 step) to 15 s (4 steps) on 16 vCPUs (AMD EPYC), summing to 44 s.", "r²SCAN single point with band energies, 3 runs (10 atoms, 50 k-points, bands at 38 k-points): 10 to 11 s each on 4 vCPUs (AMD EPYC), summing to 32 s.", "Together these used 14 vCPU-minutes."]}}